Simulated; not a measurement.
{"property": "capture of carriers at a defect's level", "host": "wurtzite AlN", "formula": "AlN", "space_group": "P6_3mc", "defect": "C on a site of N next to Li on a site of Al", "symbol": "C_N–Li_Al", "level": "(-1/-2)", "series": ["Capture at the levels of C_N–Li_Al in wurtzite AlN", "Capture at the (-1/-2) level of C_N in wurtzite AlN, alone and with a neighbouring defect", "Capture at the (-1/-2) level of Li_Al in wurtzite AlN, alone and with a neighbouring defect"], "method": "Every value is calculated by DFT, and not measured, in our plane-wave PAW DFT code. Each is under its method's name: the screened hybrid HSE06; DD-r²SCAN, which is r²SCAN with a share of 1/ε∞ = 0.236 of unscreened exact exchange; the middle-range hybrid HISS; or plain r²SCAN, whose gap is too narrow. The cell has 160 sites, on r²SCAN's lattice, with one mean-value k-point and smooth cutoffs centred on 480 eV (HSE06 and HISS) and 510 eV (DD-r²SCAN and r²SCAN). Each charge's start came from a search of many sites, shapes and spins in r²SCAN and HSE06, on an earlier build. HSE06 relaxed those starts. To find two states that a downhill path joins, one charge's structure is then given the other charge and relaxed. Each method relaxed both states at those spins, and followed each along the line through the minima, with closed shells kept unpolarised. Lower electronic states were searched for at both minima's structures, and not at the other points. The points take a looser SCF tolerance than the default, which moved a test's energy by under 0.2 meV. Where the carrier leaves its orbital on the defect, the difference of the two curves is extended as a straight line. Levels have Kumagai and Oba's correction (Phys. Rev. B 89, 195205), and count from that method's own band edges. The ions beyond the cell are added, as a second vibration that a point charge displaces, to the relaxation energies, Huang–Rhys factors, light, barriers and cross-sections. Cross-sections follow Alkauskas, Yan and Van de Walle (Phys. Rev. B 90, 075202), on each method's anharmonic curves. All take HSE06's electron–phonon coupling with the bands within 26 meV of the edge, uncorrected for the cell's charge, and a point charge's Sommerfeld factor at HSE06's harmonic mean mass. That analysis is by our own code. There is no spin–orbit coupling, dispersion term, vibrational entropy or narrowing of the gap by vibrations.", "lab_check": {"result": "This kind missed most of the marks that were set before it was compared with measurements. Only its levels passed. The figures are HSE06's, mostly for Si, Ge and GaN, and no gate oxide or silicon nitride was checked.", "levels": "Passed in HSE06 and DD-r²SCAN, and missed in the other two. 55 of 57 were found, and missed by 0.13 eV on average (10% of the gap), and by up to 0.67. DD-r²SCAN's missed by 0.13, HISS's by 0.18 and r²SCAN's by 0.28. Differences within a host missed by 0.14 eV, which is 90% of their mean size, though those over 0.2 eV had the right sign in 93% of pairs. The only three in oxides (Ga₂O₃ and ZnO) were all about 0.4 eV too shallow (34 to 71% of their depth). HSE06's gaps of GaN and AlN are 8% too narrow, and the other hybrids' 5 to 16% too wide. Oxides' gaps may be further off.", "relaxation_energies": "Missed. 20 were too large by 0.17 eV on average (53% of the measured mean), as an offset and not a factor, and the other hybrids' were larger still. In GaN about 0.07 eV of that comes from how the measured ones are defined. Changes within a host were good to 28%, and those over 0.1 eV had the right sign in 96% of pairs. Ten phonon energies were 37% too low, largely as they leave out the ions beyond the cell.", "light": "Missed. All 16 energies were too low, by 0.45 eV on average (17%; DD-r²SCAN's missed by 12% and HISS's by 11%) and by up to 1.3 in ZnO, though changes over 0.2 eV within a host all had the right sign. Ten widths in GaN were within 11% on average, but their order was unreliable.", "cross_sections": "Missed badly. 30 of 44 got a value. The 16 that release under three times their relaxation energy were off by a median factor of 10, and by up to 10⁵. The other 14 were off by a median factor of about 6,000, and by up to 10¹⁰ or more, nearly all too low, as were all 7 at attractive centres.", "barriers": "Missed. The cross-sections' own had a value for only 11, which missed by 0.02 eV on average, or as much as their size. Of the 16 classical barriers on the curves, 8 were under 0.1 eV, and the rest were 0.12 to 2.3 eV. So a high barrier or a small cross-section here doesn't show that the real capture is slow."}, "known_error": "A random sample, of 69 levels of 25 defects, was repeated in HSE06 in a cell about twice as large, at one k-point. In gaps over 2 eV the levels moved by 0.3% of the gap on average, the relaxation energies by 1.5% of their mean and the barriers by 5% of theirs. In narrower gaps those were 1.3%, 7% and 27%, the last mostly in a few cases. Cross-sections typically moved under twofold, but at worst by over 10⁵ (in Ge). By the later, fuller set of those repeats, about one in nine distances between the minima, and one in seven Huang–Rhys factors, moved by 10% or more. Searching 26 crossings in all coordinates changed their barriers by about 20% of their mean, and lowered 5 by over 0.1 eV. In a small cell, VASP's HSE06 repeated 172 sums of the two relaxation energies to 0.3% of their mean in the wider gaps, and to 0.5% in the narrower. In one more it ended in another electronic state, and was 55% higher. A barrier that rests on an extended curve is rough. Searching 61 defects again, with three times the random moves, found a lower state at 7 of their 183 stable charges (4%).", "definitions": "Q is the mass-weighted distance along the straight line from the higher charge's minimum (x = 0) to the lower's (x = 1). A charge's relaxation energy is its energy at the other's structure above its own minimum. Its phonon energy is from the cell's curvature along Q about that minimum, and its Huang–Rhys factor counts the phonons in its relaxation. A barrier on the curves is the least classical energy at which the two states meet, with the carrier at its band's edge. Tunnelling or a crossing off the line can make a real activation energy far lower, and a repulsive centre's field adds to it. Marcus's is (released − λ)²/4λ, for the mean relaxation energy λ, where the two are within twofold. A capture is inverted if it releases more than the final charge's relaxation energy. Light's energies are vertical ones, between the level and that band's edge. They're given where they lie in the gap and both charges keep the carrier on the defect, and don't show that it glows. A width is at half height, for a Gaussian. It takes one vibration along the line for all those in the cell, and so is narrower than they would give wherever soft and stiff ones both take part. A cross-section is for direct capture by many phonons alone, into one final structure, and is the coefficient over √(3kT/m), with the density-of-states mass. It leaves out capture through excited or hydrogen-like states, other vibrations, Auger capture and light, so a real one can be far larger. The carrier is taken to be in its band, though many oxides trap holes by themselves. A host's atom between the sites, with an empty site beside it, has sometimes just swung aside by about 1 Å, with its bonds whole. A small v is a vacancy.", "notes_with_values_in_HSE06_unless_they_name_another_method": ["Some of these results are doubtful; see the notes after them."], "band_gap_eV": {"HSE06": 5.59, "DD-r²SCAN": 6.65, "HISS": 6.62, "r²SCAN": 4.91}, "level_above_valence_band_eV": {"HSE06": 2.26, "DD-r²SCAN": 2.6, "HISS": 2.63, "r²SCAN": 1.72}, "distance_between_the_minima_u½Å": {"HSE06": 1.08, "DD-r²SCAN": 1.1, "HISS": 1.14, "r²SCAN": 0.98}, "longest_move_of_an_atom_Å": {"HSE06": 0.26, "DD-r²SCAN": 0.26, "HISS": 0.27, "r²SCAN": 0.23}, "part_of_each_relaxation_energy_from_ions_beyond_the_cell_eV": 0.2, "states": [{"charge": -1, "net_spin_μB": 0, "structure_in_HSE06": "One C lies on a 4-fold site of N, with 3 Al at 1.94 Å. One Li lies 0.37 Å from a 4-fold site of Al, with 3 N at 1.93 to 1.94 Å. Those two atoms are 2.52 Å apart.", "relaxation_energy_eV": {"HSE06": 0.69, "DD-r²SCAN": 0.74, "HISS": 0.81, "r²SCAN": 0.58}, "phonon_energy_meV": {"HSE06": 59, "DD-r²SCAN": 60, "HISS": 62, "r²SCAN": 57}, "Huang_Rhys_factor": {"HSE06": 10.0, "DD-r²SCAN": 11.0, "HISS": 12.0, "r²SCAN": 8.5}}, {"charge": -2, "net_spin_μB": 1, "structure_in_HSE06": "One C lies on a 4-fold site of N, with 3 Al at 1.89 Å and 1 Li at 2.21 Å. One Li lies on a 4-fold site of Al, with 3 N at 1.99 to 2.00 Å and 1 C at 2.21 Å. Those two atoms are 2.21 Å apart.", "relaxation_energy_eV": {"HSE06": 0.74, "DD-r²SCAN": 0.78, "HISS": 0.84, "r²SCAN": 0.64}, "phonon_energy_meV": {"HSE06": 64, "DD-r²SCAN": 66, "HISS": 67, "r²SCAN": 64}, "Huang_Rhys_factor": {"HSE06": 10.0, "DD-r²SCAN": 11.0, "HISS": 11.0, "r²SCAN": 8.6}}], "electron_capture": {"reaction": "C_N–Li_Al(-1) + e⁻ → C_N–Li_Al(-2)", "centre": "repulsive", "energy_released_eV": {"HSE06": 3.34, "DD-r²SCAN": 4.05, "HISS": 3.99, "r²SCAN": 3.19}, "barrier_on_the_curves_eV": {"DD-r²SCAN": "over 2.5", "HISS": "over 2.5", "r²SCAN": "over 2.5"}, "Marcus's_barrier_eV": {"HSE06": 2.41, "DD-r²SCAN": "over 2.5", "HISS": "over 2.5", "r²SCAN": "over 2.5"}, "emitted_light_eV": {"HSE06": 2.6, "DD-r²SCAN": 3.27, "HISS": 3.15, "r²SCAN": 2.55}, "its_width_at_0_K_eV": {"HSE06": 0.55, "DD-r²SCAN": 0.57, "HISS": 0.59, "r²SCAN": 0.53}, "absorbed_light_that_frees_the_carrier_eV": {"HSE06": 4.03, "DD-r²SCAN": 4.79, "HISS": 4.8, "r²SCAN": 3.77}, "doubts_on_the_cross_section": "In HSE06 the capture releases over three times its relaxation energy, where one vibration gives far too little, and other routes usually take over.", "direct_multiphonon_cross_section_at_300_K_cm²": {"HSE06": "under 1e-24", "DD-r²SCAN": "under 1e-24", "HISS": "under 1e-24", "r²SCAN": "under 1e-24"}, "in_HSE06": {"coupling_eV_per_u½Å": 0.011, "coupling_taken_at": "C_N–Li_Al(-2)", "Sommerfeld_factor_at_300_K": 0.0077}}, "hole_capture": {"reaction": "C_N–Li_Al(-2) + h⁺ → C_N–Li_Al(-1)", "centre": "attractive", "energy_released_eV": {"HSE06": 2.26, "DD-r²SCAN": 2.6, "HISS": 2.63, "r²SCAN": 1.72}, "Marcus's_barrier_eV": {"HSE06": 0.83, "DD-r²SCAN": 1.11, "HISS": 0.99, "r²SCAN": 0.5}, "emitted_light_eV": {"HSE06": 1.57, "DD-r²SCAN": 1.86, "HISS": 1.82, "r²SCAN": 1.13}, "its_width_at_0_K_eV": {"HSE06": 0.53, "DD-r²SCAN": 0.55, "HISS": 0.58, "r²SCAN": 0.49}, "absorbed_light_that_frees_the_carrier_eV": {"HSE06": 2.99, "DD-r²SCAN": 3.38, "HISS": 3.47, "r²SCAN": 2.35}, "doubts_on_the_cross_section": "In HSE06 the capture releases over three times its relaxation energy, where one vibration gives far too little, and other routes usually take over. An attractive centre often captures much faster through its hydrogen-like states.", "direct_multiphonon_cross_section_at_300_K_cm²": {"HSE06": 9.6e-19, "DD-r²SCAN": 2.2e-20, "HISS": 1.3e-19, "r²SCAN": 1.1e-16}, "its_range_among_the_hybrids_in_decades": 1.6, "in_HSE06": {"coupling_eV_per_u½Å": 0.081, "coupling_taken_at": "C_N–Li_Al(-1)", "Sommerfeld_factor_at_300_K": 32.0, "coefficient_at_300_K_cm³_per_s": 8.9e-12, "cross_section_cm²": {"150 K": 1.1e-18, "450 K": 1.7e-18}, "its_activation_energy_near_300_K_eV": 0.02}}, "agreement_between_methods": {"the_level_lies": {"in the gap's lower half": "HSE06, DD-r²SCAN, HISS and r²SCAN"}, "the_lower_barrier_on_the_curves_is": {"the hole's": "HSE06, DD-r²SCAN, HISS and r²SCAN"}, "the_electron's_capture_is": {"inverted": "HSE06, DD-r²SCAN, HISS and r²SCAN"}, "the_hole's_capture_is": {"inverted": "HSE06, DD-r²SCAN, HISS and r²SCAN"}, "range_of_λ_among_the_hybrids_as_percent_of_its_mean": 15}, "atoms_in_HSE06": {"orbital_that_takes_the_carrier": "By Löwdin's projections at x = 0.5 and one k-point, which can make like atoms differ, it has 66% on C1 (mostly p), and 2% on the half of the atoms that is furthest from the defect.", "bonds_and_near_distances_that_change_most_Å_from_-1_to_-2": ["C1–Li1 2.523 → 2.206", "N3–Li1 1.936 → 1.998", "N1–Li1 1.933 → 1.993", "N2–Li1 1.933 → 1.993", "Al3–C1 1.939 → 1.893", "Al2–C1 1.937 → 1.891"], "columns": "atom | place at x = 0, in Å from the defect's middle | move to x = 1, in Å | moments at x = 0 and 1, in μB | Bader charges likewise", "nearest_atoms": ["C1 | 0.00 0.00 1.26 | 0.00 0.00 -0.06 | 0.00 0.58 | -1.85 -2.38", "Li1 | 0.00 0.00 -1.26 | 0.00 0.00 0.26 | 0.00 0.04 | 0.86 0.87", "N1 | 1.66 0.96 -1.49 | 0.01 0.00 -0.02 | 0.00 0.02 | -2.42 -2.44", "N3 | 0.00 -1.92 -1.49 | 0.00 -0.01 -0.02 | 0.00 0.02 | -2.42 -2.44", "Al1 | -1.66 0.96 1.57 | 0.05 -0.03 0.01 | 0.00 0.05 | 2.46 2.45", "Al2 | 1.66 0.96 1.57 | -0.05 -0.03 0.01 | 0.00 0.05 | 2.46 2.45", "Al3 | 0.00 -1.91 1.57 | 0.00 0.06 0.01 | 0.00 0.05 | 2.46 2.45"]}, "curves_in_HSE06": {"columns": "x | Q in u½Å | the cell's energy in eV above its own minimum, of C_N–Li_Al(-1) | of C_N–Li_Al(-2). Brackets mark a point that the curve leaves out, as one charge's electrons are changing their state there or before it, and a dash one that wasn't obtained.", "points": ["-2.34 | -2.53 | 2.613 | 5.379", "-1.72 | -1.86 | 1.403 | 3.632", "-1.12 | -1.21 | 0.598 | 2.266", "-0.54 | -0.58 | 0.138 | 1.224", "0.00 | 0.00 | 0.000 | 0.536", "0.25 | 0.27 | 0.030 | 0.307", "0.50 | 0.54 | 0.121 | 0.139", "0.75 | 0.81 | 0.275 | 0.035", "1.00 | 1.08 | 0.492 | 0.000", "1.50 | 1.62 | 1.124 | 0.151", "1.99 | 2.15 | 2.009 | 0.621", "2.46 | 2.66 | (3.102) | 1.430", "2.91 | 3.15 | (4.428) | 2.646"]}, "host_crystal": {"primitive_cell_Å": ["3.1071 0.0000 0.0000", "-1.5536 2.6908 0.0000", "0.0000 0.0000 4.9789"], "supercell_matrix": [[-4, 0, 0], [1, -2, 2], [2, 5, 0]], "nearest_image_Å": 12.4, "means_over_directions_in_r²SCAN": {"optical_permittivity": 4.24, "static_permittivity": 8.23, "mean_longitudinal_optical_phonon_meV": 113}, "masses_of_one_band_and_valley_in_HSE06": {"electron": {"density_of_states": 0.3, "harmonic_mean": 0.3}, "hole": {"density_of_states": 1.6, "harmonic_mean": 0.64}}}, "notes_on_the_results": {"notes_with_values_in_HSE06_unless_they_name_another_method": ["At its own structure C_N–Li_Al(-1) has a lower electronic state than the one whose values are given: by 0.06 eV in DD-r²SCAN (net spin 0 μB).", "At the other charge's structure C_N–Li_Al(-1) has a lower electronic state than the one whose values are given: by 0.10 eV in DD-r²SCAN (net spin 0 μB) and 0.05 eV in HISS (net spin 0 μB)."]}, "run_times": ["HSE06 relaxation and search for lower electronic states in our DFT code, 3 runs (160 atoms): 18 to 26 s each on one H100.", "HSE06 in our DFT code: both charges' relaxations, the points of both curves, and the searches for lower electronic states (160 atoms): 227 s on one H100.", "HSE06 relaxation of the perfect supercell, and band edges in the primitive cell, in our DFT code (160 atoms): 16 s on one H200.", "HSE06 electron–phonon couplings with the band edges in our DFT code (160 atoms): 96 s on one H100.", "DD-r²SCAN in our DFT code: both charges' relaxations, the points of both curves, and the searches for lower electronic states (160 atoms): 395 s on one H100.", "DD-r²SCAN relaxation of the perfect supercell, and band edges in the primitive cell, in our DFT code (160 atoms): 17 s on one H200.", "HISS in our DFT code: both charges' relaxations, the points of both curves, and the searches for lower electronic states (160 atoms): 263 s on one H100.", "HISS relaxation of the perfect supercell, and band edges in the primitive cell, in our DFT code (160 atoms): 34 s on one H200.", "r²SCAN in our DFT code: both charges' relaxations, the points of both curves, and the searches for lower electronic states (160 atoms): 680 s on 32 vCPUs (Intel Xeon 6975P-C).", "r²SCAN relaxation of the perfect supercell, and band edges in the primitive cell, in our DFT code (160 atoms): 12 s on one H200."]}